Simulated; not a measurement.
{"formula": "CsKZnI4", "space_group": "P2_1/m", "property": "Bader charges", "method": {"name": "r²SCAN+rVV10, with Bader's analysis of the density", "program": "our DFT code", "known_error": "In our tests on over 100 crystals, our DFT code's and VASP's mean charges of an element differed by 0.01 e in the median, and by about 0.3 e at most, in perchlorates, where our DFT code's match a calculation with all the electrons."}, "notes": ["A Bader charge is not an oxidation state: in a salt it's usually smaller, and in an alloy it also counts how the atoms share the space.", "Our own script averages the atoms' charges, and gives any maximum of the density on a bond between two like atoms of a non-metal or metalloid to those atoms.", "The values leave out spin–orbit coupling.", "The remaining notes are on the crystal's structure and ground state.", "The gap of a halide in r²SCAN+rVV10 is typically 25 to 35% too narrow, by our tests.", "With spin–orbit coupling a gap in r²SCAN+rVV10 is usually too narrow, so it needn't be nearer the real one than the gap without."], "values": {"mean_charges_e": {"Cs": 0.84, "K": 0.85, "Zn": 0.79, "I": -0.62}, "mean_basin_volumes_Å3": {"Cs": 41.7, "K": 23.2, "Zn": 15.0, "I": 53.9}}, "structure": {"cell": {"a": 7.286, "b": 8.125, "c": 10.764, "beta": 111.84}, "sites": [["Cs", "2e", 0.2141, 0.25, 0.4186], ["K", "2e", 0.3012, 0.25, 0.959], ["Zn", "2e", 0.685, 0.25, 0.796], ["I", "2e", 0.8912, 0.25, 0.6445], ["I", "2e", 0.8901, 0.25, 0.0527], ["I", "4f", 0.457, 0.5091, 0.7434]], "relaxed_in": "r²SCAN+rVV10", "starting_structure": "a calculated one from the Alexandria database"}, "ground_state": {"method": "r²SCAN+rVV10", "program": "our DFT code", "energy_above_hull_meV_per_atom": 0, "magnetic_order": "none"}, "run_times": {"this_property": ["Our DFT code, r²SCAN+rVV10 single point with Bader charges (14 atoms, 72 k-points): 27 s on 16 vCPUs (Intel Xeon)."]}}